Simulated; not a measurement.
{"formula": "Pt5Cu3", "space_group": "P1", "property": "plasma frequency and Fermi velocity", "method": {"name": "r²SCAN", "program": "The DFT code and BoltzTraP2 26.3.1", "known_error": "In our tests on 28 metals, its plasma frequencies missed the measured ones by 13% in the median and were mostly too high, most of all in the magnets Fe and FeSn, at 1.7 and 2.6 times the measured."}, "notes": ["BoltzTraP2 interpolated the bands from 7729 irreducible k-points. The sums over the Fermi surface are at 300 K, without spin–orbit coupling. The plasma frequency is Drude's, unscreened. All electrons are taken to have one mean free path λ, which isn't calculated. Correlations that make electrons heavier are left out."], "caution": "The crystal's structure or ground state is in some doubt; see the notes after the results.", "structure": {"cell": {"a": 4.691, "b": 4.687, "c": 5.412, "alpha": 73.32, "beta": 89.89, "gamma": 80.47}, "sites": [["Pt", "1a", 0, 0, 0], ["Pt", "1a", 0.0026, 0.9962, 0.5054], ["Pt", "1a", 0.2594, 0.5004, 0.8655], ["Pt", "1a", 0.5022, 0.9974, 0.26], ["Pt", "1a", 0.7517, 0.5014, 0.1319], ["Cu", "1a", 0.2559, 0.4949, 0.3806], ["Cu", "1a", 0.5024, 0.0013, 0.7504], ["Cu", "1a", 0.7506, 0.4981, 0.6284]], "relaxed_in": "r²SCAN", "starting_structure": "a calculated one from the Alexandria database"}, "values": {"plasma_frequency_eV": 3.49, "rms_fermi_velocity_1e5_m_per_s": 2.75, "resistivity_times_mean_free_path_1e-16_ohm_m2": 12.8, "lowest_plasma_frequency_eV": 2.96, "highest_plasma_frequency_eV": 3.8, "resistivity_times_mean_free_path_along_best_axis_1e-16_ohm_m2": 11.3, "resistivity_times_mean_free_path_along_worst_axis_1e-16_ohm_m2": 15.6}, "ground_state": {"method": "r²SCAN", "program": "dft", "energy_above_hull_meV_per_atom": 38, "magnetic_order": "none"}, "notes_on_the_results": {"notes": ["The plasma frequency is 3.80 eV at 14° from [10−1], 3.65 at 9° from [111] and 2.96 at 20° from the normal to the ac plane, with a root mean square of 3.49. On their own k-mesh, these sums have 0.87 states per eV and atom at the Fermi level.", "The resistivity times λ is 11.3 × 10⁻¹⁶ Ω m² at 10° from a, 12.3 at 8° from c and 15.6 at 13° from the normal to the ac plane, with a harmonic mean of 12.8.", "The remaining notes are on the crystal's structure and ground state.", "Another structure of this formula, one from Alexandria in space group R-3m, lies 36 meV per atom below the crystal."]}, "run_times": {"this_property": ["r²SCAN single point with band energies, 15 runs (8 atoms, 420 k-points): from 27 s (bands at 320 k-points) to 1.8 min (bands at 1,104 k-points) on 16 vCPUs, summing to 13 min.", "BoltzTraP2, band interpolation and Boltzmann transport, 3 runs (8 atoms, 7 bands): from 6 s (352 irreducible k-points) to 34 s (2,731 irreducible k-points) on 4 vCPUs (Intel Xeon), summing to 48 s.", "BoltzTraP2, band interpolation and Boltzmann transport (8 atoms, 7 bands, 7,729 irreducible k-points): 2.1 min on 32 vCPUs (Intel Xeon).", "Together these used 4.8 vCPU-hours."]}}